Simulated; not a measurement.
{"formula": "Mo3Ge", "space_group": "Pm-3n", "property": "dilute substitutional solute", "of": {"solute": "Mg"}, "method": {"name": "r²SCAN supercell, relaxed in a fixed cell and corrected for its strain", "program": "dft", "known_error": "In pure non-magnetic metals, plain r²SCAN missed 22 measured heats of solution by 0.13 eV on average and up to 0.5, 32 changes of volume by 0.6 Å³ and up to 3.8, with transition metals' the worst, and 18 bindings with a vacancy by 0.07 eV and up to 0.2, and all three heats at saturation were 0.3 to 0.7 eV too high; no compound was checked."}, "notes": ["One atom of Mg took the place of one of Ge or Mo in a supercell of 64 atoms that repeats every 9.9 Å, and the atoms were relaxed in the fixed cell. Each of two unlike sites was calculated."], "structure": {"cell": {"a": 4.934}, "sites": [["Mo", "6c", 0.25, 0, 0.5], ["Ge", "2a", 0, 0, 0]], "relaxed_in": "r²SCAN", "starting_structure": "a calculated one from the Materials Project"}, "values": {"replaces": "Ge", "heat_of_solution_from_its_element_eV": 0.64, "chemical_potential_of_the_replaced_atom_for_that_heat_from_its_element_eV": -0.62, "heat_of_solution_at_saturation_eV": 0.86, "change_of_volume_Å3_per_solute_atom": 2.5, "strongest_binding_with_a_neighbouring_vacancy_that_is_not_rare_at_that_chemical_potential_eV": -0.34, "that_vacancy_is_of": "Mo"}, "ground_state": {"method": "r²SCAN", "program": "dft", "energy_above_hull_meV_per_atom": 0, "magnetic_order": "none"}, "notes_on_the_results": {"notes": ["Its heat of solution on Ge is 0.64 eV, counted from hcp Mg (space group P6_3/mmc). That is for the growth of the host that favours the solute most, with a chemical potential, counted from the element at 0 K, of −0.62 eV for Ge, in equilibrium with elemental Mo. The heat would be 1.17 eV on Mo, in the growth that favours each. So those differences needn't be site preferences. The Mg prefers the site of Ge to that of Mo by 0.70 eV where the host is grown poorest in Ge, and the site of Ge to that of Mo by 0.05 eV where it is poorest in Mo. At saturation the heat on Ge is 0.86 eV, with chemical potentials, counted from the elements at 0 K, of −0.22 eV for Mg and −0.62 eV for Ge, in equilibrium with elemental Mo and solid Mg₂Ge from the Materials Project. The higher the heat at saturation, the less dissolves.", "With the Mg on Ge, relaxing moves the nearest atoms: 12 Mo by 0.02 Å outwards. The Mg stays on the site, and as nearest neighbours has 12 Mo at 2.78 Å. By the cell's stress and the host's bulk modulus, each atom of Mg would swell the crystal by 2.5 Å³, or 16% of a mean atom's volume. This state has no moments, and no run started with one on the solute.", "On Mo the Mg would change the volume by +1.9 Å³, and has 2 Mo at 2.50 Å and 4 Ge at 2.73 Å.", "Its binding energy with a vacancy of Mo at 2.76 Å is −0.34 eV, so they repel. There the Mg, which is on Ge, moves 0.14 Å towards the empty site. With other neighbours it is −0.14 eV for Ge at 4.27 Å. Each is counted from the solute and the vacancy in cells of their own, with every cell corrected for its strain. A lone vacancy takes 1.90 eV on Mo and 2.34 eV on Ge, in the growth for which the heat of solution is given. A kind that takes over 0.3 eV more than the cheapest is rare, and its binding doesn't count.", "No site between the atoms was calculated. Each cell was relaxed again after the Mg, or a lone vacancy's neighbour, had been pushed 0.3 Å off its place, so that no symmetry could hold it. That gained no more than 0.02 eV. A lower form may still have been missed. Zero-point motion and the entropy of vibrations are left out."]}, "run_times": {"this_property": ["Choice of a supercell: 2 s on 16 vCPUs (AMD EPYC).", "r²SCAN single point, 3 runs (8 atoms, 2,048 k-points): 11 to 15 s each on 4 vCPUs, summing to 41 s.", "r²SCAN single point, 12 runs: from 22 s (63 atoms, 3×3×3 k-mesh, spin-polarised) to 5.2 min (63 atoms, 256 k-points) on 16 vCPUs (AMD EPYC), summing to 22 min.", "r²SCAN relaxation in a fixed cell, 18 runs (3×3×3 k-mesh): from 14 s (64 atoms, 3 steps) to 2.2 min (63 atoms, 5 steps) on 16 vCPUs (AMD EPYC), summing to 19 min.", "Together these used 11 vCPU-hours.", "Its runs, timed or not, include those on the perfect crystal, but not any shared ones behind its elements' energies and its competing phases."]}}